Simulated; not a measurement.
{"formula": "Cr2MnRuN", "space_group": "Amm2", "property": "electric field gradients and quadrupole couplings", "method": {"name": "r²SCAN", "program": "dft", "known_error": "In our tests on 74 crystals, none a known magnet or with a U, 83 quadrupole couplings lay typically 10% from the measured ones, but small ones can be far off, and in four salts with nearly degenerate d orbitals Fe's Mössbauer splittings were mostly 1.6 to 3 times too large."}, "notes": ["The gradients are for atoms at rest. Vzz is the tensor's principal value of largest size. A coupling is the size of eQVzz/h, for the isotope's tabulated quadrupole moment Q (Stone, IAEA, INDC(NDS)-0833, 2021).", "The gradients are those of the magnetic state, whose order, uneven filling of the orbitals or slight distortion can give a site a gradient or an asymmetry that the structure's symmetry forbids. Where it makes a site's atoms differ, the largest is given. An NQR line leaves out the hyperfine field of that order, which would split it.", "The remaining notes are on the crystal's structure and ground state.", "r²SCAN can give a metal moments that are too large, or that the real one lacks, and can choose the wrong order.", "r²SCAN puts the magnetic metals Cr, Fe and Co too low in energy beside many of their compounds, so this crystal's energy above the hull may be too high."], "caution": "Some of these results are doubtful; see the notes after them.", "values": {"sites": {"Cr": {"Vzz_1e21_V_per_m2": -4.98, "asymmetry": 0.12, "isotope": "53Cr", "quadrupole_coupling_size_MHz": 18.1, "highest_NQR_line_MHz": 9.06}, "Mn": {"Vzz_1e21_V_per_m2": -3.85, "asymmetry": 0.18, "Vzz_axis": "along a (towards a neighbouring N)", "isotope": "55Mn", "quadrupole_coupling_size_MHz": 30.8, "highest_NQR_line_MHz": 9.17}, "Ru": {"Vzz_1e21_V_per_m2": 1.55, "asymmetry": 0.37, "isotope": "101Ru", "quadrupole_coupling_size_MHz": 17.2, "highest_NQR_line_MHz": 5.04}, "N": {"Vzz_1e21_V_per_m2": 1.65, "asymmetry": 0.09, "isotope": "14N", "quadrupole_coupling_size_MHz": 0.814, "highest_NQR_line_MHz": 0.628}}}, "structure": {"cell": {"a": 3.913, "b": 5.494, "c": 5.483}, "sites": [["Cr", "4d", 0, 0.2408, 0], ["Mn", "2b", 0.5, 0, 0.2867], ["Ru", "2b", 0.5, 0, 0.7822], ["N", "2a", 0, 0, 0.2591]], "relaxed_in": "r²SCAN", "starting_structure": "a calculated one from the Alexandria database"}, "ground_state": {"method": "r²SCAN", "program": "dft", "energy_above_hull_meV_per_atom": 213, "magnetic_order": "antiferromagnetic"}, "notes_on_the_results": {"notes": ["By Löwdin's projections, Mn's d orbitals hold 5.54 electrons, and dxy + dx²−y² − (dxz + dyz)/2 − dz² is +0.08, with z along the axis of Vzz. These counts move charge from anions to cations, so they compare only between sites with like neighbours, and to about 0.03 electron. A positive imbalance makes Vzz more positive, but uneven p orbitals, which aren't counted, often outweigh it.", "At Cr, Ru and N, a coarser mesh of k-points may change the gradient by up to a quarter, or by 0.04 × 10²¹ V/m² where it is small.", "The remaining notes are on the crystal's structure and ground state.", "The crystal's relaxation began in space group P4/mmm with 5 atoms in the primitive cell, and didn't keep that symmetry.", "Against the structure on which the magnetic orders were first compared, the lowest one's relaxation shifts atoms by up to 0.11 Å."]}, "run_times": {"this_property": ["r²SCAN single point with electric field gradients, 2 runs (10 atoms, spin-polarised): 2.0 min (1,536 k-points) and 4.5 min (3,300 k-points) on 16 vCPUs (AMD EPYC).", "r²SCAN single point (10 atoms, 800 k-points, spin-polarised): 1.7 min on 16 vCPUs (AMD EPYC).", "Together these used 2.2 vCPU-hours."]}}